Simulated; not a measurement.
{"formula": "Co3In2Ge2", "space_group": "C2/m", "property": "Bader charges", "method": {"name": "r²SCAN, with Bader's analysis of the density", "program": "our DFT code", "known_error": "In our tests on over 100 crystals, our DFT code's and VASP's mean charges of an element differed by 0.01 e in the median, and by about 0.3 e at most, in perchlorates, where our DFT code's match a calculation with all the electrons."}, "notes": ["Sites are numbered by element in the order of the structure's list, and are given only where an element's atoms differ by 0.05 e or more.", "A Bader charge is not an oxidation state: in a salt it's usually smaller, and in an alloy it also counts how the atoms share the space.", "Our own script averages the atoms' charges, and gives any maximum of the density on a bond between two like atoms of a non-metal or metalloid to those atoms.", "Electrons between the atoms, as in an electride, count as an atom's unless the density has a maximum there.", "The remaining notes are on the crystal's structure and ground state.", "r²SCAN puts the magnetic metals Cr, Fe and Co too low in energy beside many of their compounds, so one that has been made can seem unstable, most of all where that element is among its competing phases.", "r²SCAN can give a metal moments that are too large, or that the real one lacks, and can choose the wrong order."], "values": {"mean_charges_e": {"Co": -0.24, "In": 0.43, "Ge": -0.07}, "charges_of_unlike_sites_e": {"Co1": -0.18, "Co2": -0.28}, "mean_basin_volumes_Å3": {"Co": 12.9, "In": 19.8, "Ge": 16.6}}, "structure": {"cell": {"a": 12.294, "b": 3.919, "c": 4.829, "beta": 106.75}, "sites": [["Co", "2a", 0, 0, 0], ["Co", "4i", 0.2207, 0, 0.1433], ["In", "4i", 0.1296, 0, 0.564], ["Ge", "4i", 0.384, 0, 0.9789]], "relaxed_in": "r²SCAN", "starting_structure": "a calculated one from the Alexandria database"}, "ground_state": {"method": "r²SCAN", "program": "our DFT code", "energy_above_hull_meV_per_atom": 140, "magnetic_order": "antiferromagnetic"}, "run_times": {"this_property": ["Our DFT code, r²SCAN single point with Bader charges (14 atoms, 480 k-points, spin-polarised): 76 s on 16 vCPUs (AMD EPYC)."]}}